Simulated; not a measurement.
{"formula": "Mg2AuZn3", "space_group": "Fmmm", "property": "Mössbauer parameters", "of": {"nucleus": "197Au"}, "method": {"name": "r²SCAN", "program": "dft", "known_error": "Those of linear gold(I) were 11 to 38% too small, and those of square-planar gold(III) up to 1.9 mm/s off, most of all where the measured one is near zero."}, "notes": ["Spin–orbit coupling is left out, which can move the gradients at and beside Au. In our tests it moved some heavy elements' by next to nothing, and Bi's in Bi₂Se₃ by over half.", "The line was fitted to shifts from −1.47 to +2.45 mm/s, so one outside that range may be further off."], "values": {"sites": {"Au": {"isomer_shift_mm_per_s": null, "quadrupole_splitting_mm_per_s": 2.32, "Vzz_1e21_V_per_m2": 21.8, "asymmetry": 0.12, "Vzz_axis": "along a"}}}, "structure": {"cell": {"a": 5.993, "b": 8.798, "c": 15.241}, "sites": [["Mg", "8f", 0.25, 0.25, 0.25], ["Mg", "8g", 0.2481, 0, 0], ["Au", "8i", 0, 0, 0.1662], ["Zn", "8i", 0, 0, 0.3357], ["Zn", "16m", 0, 0.2461, 0.4182]], "relaxed_in": "r²SCAN", "starting_structure": "a calculated one from the Alexandria database"}, "ground_state": {"method": "r²SCAN", "program": "dft", "energy_above_hull_meV_per_atom": 39, "magnetic_order": "none"}, "notes_on_the_results": {"notes": ["The parameters are for atoms at rest. Velocities are for the γ ray of 77.3 keV. The splitting has the sign of eQVzz, for the ground level's tabulated quadrupole moment Q of +547 mb (Stone, IAEA, INDC(NDS)-0833, 2021).", "At Au the isomer shift comes out as +4.36 mm/s.", "By Löwdin's projections in the DFT code, Au's d orbitals hold 9.80 electrons, and dxy + dx²−y² − (dxz + dyz)/2 − dz² is −0.03, with z along the axis of Vzz. These counts move charge from anions to cations, so they compare only between sites with like neighbours, and to about 0.03 electron. A positive imbalance makes Vzz more positive, but uneven p orbitals, which aren't counted, often outweigh it.", "The isomer shift is against a source in Pt, from the density at the nucleus by a straight line that is fitted to the measured shifts of 12 sites. It misses those by nearly a fifth of their range, so the shift isn't given as a value.", "The remaining notes are on the crystal's structure and ground state.", "The crystal lies 39 meV per atom above another structure of this formula, one built by analogy with a form of Mg₂RhZn₃, in space group R-3m."]}, "run_times": {"this_property": ["r²SCAN single point with electric field gradients (12 atoms, 1,008 k-points): 41 s on 4 vCPUs (Intel Xeon).", "r²SCAN single point with electric field gradients on a coarser k-mesh as a check (12 atoms, 504 k-points): 24 s on 4 vCPUs (Intel Xeon).", "r²SCAN single point (12 atoms, 504 k-points): 20 s on 16 vCPUs (Intel Xeon).", "Together these used 9.7 vCPU-minutes."]}}